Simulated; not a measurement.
{"formula": "TlBe2(BO3)F2", "space_group": "R32", "property": "spin–orbit splittings at the band edges", "method": {"name": "r²SCAN with spin–orbit coupling", "program": "dft", "known_error": "In our tests on 11 semiconductors with no atom heavier than tellurium, r²SCAN's split-off energies were typically 5% under the measured ones (in Carrier and Wei, arXiv:cond-mat/0403409), while its gaps are usually too narrow, and its spin splittings have had only one test against measurement (Sakano et al., arXiv:1205.3005)."}, "notes": ["The bands, and so the gap, were made self-consistent with spin–orbit coupling, with no atom moved.", "Coordinates of k are in the reciprocal axes of the conventional cell.", "The remaining notes are on the crystal's structure and ground state.", "The gap in r²SCAN is typically 20 to 30% too narrow, by our tests.", "With spin–orbit coupling a gap in r²SCAN is usually too narrow, so it needn't be nearer the real one than the gap without."], "structure": {"cell": {"a": 4.439, "c": 19.669}, "sites": [["Tl", "3a", 0, 0, 0], ["Be", "6c", 0, 0, 0.195], ["B", "3b", 0, 0, 0.5], ["O", "9e", 0.3088, 0, 0.5], ["F", "6c", 0, 0, 0.273]], "relaxed_in": "r²SCAN", "starting_structure": "a measured one from the Crystallography Open Database"}, "values": {"r²SCAN_gap_without_the_coupling_eV": 4.78, "r²SCAN_gap_with_the_coupling_eV": 4.59, "valence_top_at": "near k = (0.36, 0.28, 0.5)", "conduction_bottom_at": "zone-boundary point k = (0, 0, 1.5)", "valence_spin_splitting_meV": 2, "conduction_spin_splitting_meV": 0, "conduction_spin_splitting_coefficient_α_eV_Å": "under 0.05"}, "ground_state": {"method": "r²SCAN", "program": "dft", "energy_above_hull_meV_per_atom": 0, "magnetic_order": "none"}, "notes_on_the_results": {"notes": ["Without the coupling, neither edge is a threefold level that lies clear of the other bands, so no split-off energy is given.", "Spins at the valence edge: the band's two branches lie 2.4 meV apart. The edge is a valley away from the k-points at which time reversal makes them meet, so it has no linear coefficient.", "Spins at the conduction edge: the band's two branches lie within 1 meV of each other. Near the zone-boundary point k = (0, 0, 1.5) they have no splitting that is linear in k, or one with a coefficient under 0.05 eV Å."]}, "run_times": {"this_property": ["r²SCAN+SOC single point with band energies (9 atoms, 108 k-points, with a search for the band edges over many further k-points): 9 s on 16 vCPUs (AMD EPYC)."]}}